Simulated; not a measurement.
{"material": "amorphous SiO₂/largely crystalline HfO₂ with an oxide layer of 75% Mg and 25% Sr", "family": "dipole layers between amorphous silica and largely crystalline hafnia", "design": {"dopant": "Sr", "codopant": "Mg", "share": 75}, "added_cations_1e14_per_cm2": {"Mg": 5.44, "Sr": 1.81}, "method": "Learned potentials made this structure. NEP89 quenched the two films, and PET-MAD relaxed them, and then, with every mass set to 25 u, melted the middle of the stack at 5000 K, held it at 3200 K for 4.5 ps, cooled it to 1400 K in 9 ps and then to 100 K, and relaxed it. r²SCAN at 500 eV (PAW, Γ point, dipole correction) then relaxed it for up to 12 steps, towards 0.12 eV/Å. Atoms tagged 0 stayed where the potentials put them, and those tagged 2 moved as one body. The undoped stacks' and crystalline oxides' values were calculated beforehand in the DFT code, with the same PAW files. A threshold shift is the vacuum step of a blank, which is the same stack with a layer of HfO₂, less this stack's.", "check_against_measurements": "This method missed its check: for six elements, differences between mean shifts were 0.32 V off, where 0.25 was allowed and predicting no change gives 0.44. That supports a large change's direction, and not its size. The other quantities are unchecked. Measured with Sr alone, in other stacks: the most negative of five caps of unknown dose (Kirsch et al., Applied Physics Letters, 2008), whose shifts were 0.25 to 0.6 V in size (Sivasubramani et al., VLSI Symposium 2007).", "limits": "There is no silicon channel, gate metal or fixed charge, and the layer was put at the interface by hand. The potentials have no explicit long-range electrostatics. PET-MAD's energies favour large dipoles more than r²SCAN's do, so it probably exaggerates differences between layers. The slab's free faces can set its gap. The melt's height is fixed by an assumed volume for each oxide, which the added thickness mostly repeats.", "note": "This is one small glass. Its step scatters from glass to glass by 0.6 to 1.2 V, depending on the layer, so only the mean of many is a prediction. A state's shares are as the DFT code divides it among the atoms, and another division would give other shares.", "zero_of_the_shifts": "The blank only adds HfO₂ to HfO₂, which should shift nothing, yet its vacuum step lies 0.26 ± 0.05 V from that of the stack with no layer, for an unknown cause. So the zero of these shifts is unsure by about that much, and those from the blank were mostly more negative than the measured ones.", "threshold_shift_of_all_cells_V": {"mean": -0.595, "standard_error": 0.08, "cells": 128, "mean_from_the_stack_with_no_layer": -0.33}, "r2SCAN": {"vacuum_step_hafnia_less_silica_eV": -1.765, "slab_gap_eV": 3.947, "highest_filled_state_shares": {"Si": 0.04, "O": 0.94, "Hf": 0.0, "Mg": 0.01, "Sr": 0.0}, "lowest_empty_state_shares": {"Si": 0.0, "O": 0.42, "Hf": 0.58, "Mg": 0.0, "Sr": 0.0}, "threshold_shift_V": 0.372, "largest_force_left_eV_per_angstrom": 0.078, "dopants": {"Mg": {"effective_coordination_number": 3.96, "oxygen_bond_angstrom": 2.014, "share_of_its_oxygens_on_Si": 0.61, "share_of_its_oxygens_on_Hf": 0.48}, "Sr": {"effective_coordination_number": 4.59, "oxygen_bond_angstrom": 2.506, "share_of_its_oxygens_on_Si": 0.27, "share_of_its_oxygens_on_Hf": 0.82}}, "Si_O_Si_bridges": 42, "oxygens_on_one_Si": 12, "O_O_bonds": 0}, "structure_from_the_learned_potentials": {"cell_angstrom": [10.5, 10.5, 28.0], "elements": "Si O O O O O O O O O Si Si O Si O O O O O Si O O Si Si Si O O Si O O O O O Si Si Si Si O O O Si O Si O O Si O Si O O O O O O O Si Si O O Si O Si Si O O Si O O O O O Si Hf Hf O Hf Hf O O O Hf O Hf O O O O O O O O O O O Hf Hf O O O O O O O O O O O Hf O O O Hf O Hf Hf O Hf O O Hf O Hf Hf O O Hf O O Hf O O Hf Hf O Hf O O O Hf O Hf O O Hf Mg Mg O O Sr Mg O Sr Mg O O O O Mg O Mg", "tags": "0100100000001111101000011001101000111101010101101010101100100110000111101112121222122222222111221122211212211212121112121222111221112121111212211111111111111111", "positions_angstrom": [[1.001, 0.464, 6.117], [0.736, 9.195, 9.805], [0.733, 9.462, 5.491], [10.414, 1.648, 5.776], [6.215, 1.354, 12.06], [9.079, 9.995, 8.455], [3.467, 5.588, 7.33], [7.79, 6.24, 5.129], [2.524, 7.428, 5.504], [0.857, 7.606, 7.442], [3.625, 1.691, 6.581], [9.263, 5.832, 5.712], [8.677, 1.043, 12.013], [1.788, 2.901, 12.91], [5.667, 3.891, 14.454], [7.708, 3.699, 12.141], [7.19, 6.37, 11.577], [1.061, 4.887, 7.679], [2.521, 8.441, 11.625], [0.24, 6.236, 8.072], [2.949, 3.075, 7.068], [9.174, 3.035, 7.809], [0.988, 7.881, 5.84], [8.088, 5.042, 11.239], [3.912, 3.585, 10.641], [4.939, 6.402, 5.181], [7.831, 2.153, 5.751], [10.271, 1.066, 11.612], [0.057, 6.312, 9.662], [4.55, 7.909, 7.262], [4.763, 2.398, 9.821], [6.599, 3.22, 7.809], [0.977, 0.293, 7.723], [2.572, 4.368, 7.942], [7.459, 2.145, 11.551], [0.068, 10.393, 8.967], [0.303, 6.223, 11.268], [7.483, 8.939, 10.376], [10.41, 6.859, 5.12], [2.294, 1.692, 13.858], [3.802, 6.824, 6.296], [7.776, 2.292, 9.972], [9.294, 2.764, 6.185], [8.02, 4.772, 9.647], [5.089, 1.95, 5.913], [6.467, 7.699, 10.887], [2.919, 4.209, 9.489], [7.906, 3.385, 8.786], [2.88, 2.918, 11.732], [3.947, 0.714, 7.814], [5.606, 8.41, 12.044], [9.305, 6.053, 7.336], [10.444, 1.138, 10.011], [6.349, 5.993, 7.291], [1.696, 5.702, 11.73], [4.842, 3.595, 15.758], [7.565, 9.588, 8.785], [6.233, 4.165, 5.354], [10.485, 7.723, 11.853], [6.339, 5.727, 5.685], [6.504, 0.295, 8.559], [4.934, 0.831, 9.15], [1.012, 8.898, 11.377], [2.498, 0.951, 5.67], [7.126, 8.416, 7.766], [6.422, 2.822, 6.222], [9.533, 4.225, 5.46], [9.578, 5.264, 11.867], [5.65, 7.184, 9.596], [4.628, 4.829, 11.439], [4.494, 10.297, 10.242], [5.906, 7.376, 7.996], [5.266, 8.505, 18.369], [10.326, 2.017, 16.574], [9.361, 2.206, 14.92], [8.863, 7.002, 22.452], [7.726, 6.924, 16.267], [1.859, 8.256, 20.867], [3.549, 9.592, 19.237], [1.862, 0.282, 21.062], [3.612, 9.668, 21.351], [5.361, 8.256, 20.869], [5.286, 8.407, 14.494], [0.115, 5.852, 22.875], [3.612, 3.046, 22.822], [8.862, 5.53, 21.066], [0.112, 8.292, 22.824], [5.36, 3.006, 20.866], [7.108, 3.044, 22.822], [7.111, 8.295, 22.827], [3.613, 0.605, 22.876], [1.236, 6.369, 17.506], [3.697, 4.288, 19.18], [3.337, 1.788, 18.526], [3.612, 4.417, 21.351], [0.112, 9.667, 21.354], [3.815, 9.782, 13.913], [6.182, 6.829, 17.587], [0.112, 3.044, 22.82], [7.111, 0.605, 22.88], [1.862, 3.007, 20.866], [7.062, 9.289, 19.147], [5.088, 9.161, 16.449], [3.612, 5.855, 22.878], [0.624, 1.767, 18.747], [8.861, 8.257, 20.869], [5.364, 0.281, 21.062], [1.95, 0.236, 18.408], [6.64, 1.375, 18.447], [5.361, 5.531, 21.062], [0.986, 3.73, 16.881], [7.111, 9.667, 21.356], [0.308, 2.443, 12.26], [1.863, 7.002, 22.449], [5.245, 2.703, 18.819], [8.995, 3.383, 17.488], [8.358, 2.291, 18.953], [8.861, 0.28, 21.066], [6.728, 9.669, 14.107], [5.362, 1.752, 22.449], [9.22, 5.644, 15.746], [8.862, 1.753, 22.451], [5.361, 7.002, 22.452], [7.11, 5.856, 22.876], [4.523, 1.939, 15.773], [8.887, 9.019, 18.387], [0.316, 9.419, 19.172], [0.112, 0.605, 22.876], [1.863, 1.754, 22.449], [6.582, 6.818, 14.655], [9.064, 0.66, 17.627], [1.993, 7.761, 18.678], [7.11, 4.418, 21.351], [0.251, 4.455, 19.315], [0.113, 4.418, 21.35], [1.59, 0.89, 16.444], [7.044, 3.81, 19.339], [8.22, 8.824, 16.507], [10.049, 5.276, 17.562], [1.864, 5.532, 21.059], [3.162, 0.656, 15.182], [3.608, 8.296, 22.821], [8.861, 3.006, 20.867], [1.884, 3.376, 18.685], [5.536, 5.439, 13.385], [9.743, 3.696, 13.707], [2.071, 9.052, 17.242], [5.67, 3.768, 17.182], [7.145, 0.669, 15.886], [7.006, 10.098, 12.282], [4.072, 6.798, 13.705], [2.058, 5.944, 15.039], [4.654, 5.486, 17.768], [1.217, 4.077, 13.839], [0.555, 10.266, 12.179], [3.821, 7.07, 18.564], [3.668, 4.66, 16.134], [3.963, 9.695, 11.912], [9.036, 6.972, 18.123], [3.374, 6.558, 11.853]]}, "structure_after_r2SCAN": {"cell_angstrom": [10.5, 10.5, 28.0], "elements": "Si O O O O O O O O O Si Si O Si O O O O O Si O O Si Si Si O O Si O O O O O Si Si Si Si O O O Si O Si O O Si O Si O O O O O O O Si Si O O Si O Si Si O O Si O O O O O Si Hf Hf O Hf Hf O O O Hf O Hf O O O O O O O O O O O Hf Hf O O O O O O O O O O O Hf O O O Hf O Hf Hf O Hf O O Hf O Hf Hf O O Hf O O Hf O O Hf Hf O Hf O O O Hf O Hf O O Hf Mg Mg O O Sr Mg O Sr Mg O O O O Mg O Mg", "tags": "0100100000001111101000011001101000111101010101101010101100100110000111101112121222122222222111221122211212211212121112121222111221112121111212211111111111111111", "positions_angstrom": [[1.001, 0.464, 6.117], [0.743, 9.144, 9.806], [0.733, 9.462, 5.491], [10.414, 1.648, 5.776], [6.247, 1.272, 12.028], [9.079, 9.995, 8.455], [3.467, 5.588, 7.33], [7.79, 6.24, 5.129], [2.524, 7.428, 5.504], [0.857, 7.606, 7.442], [3.625, 1.691, 6.581], [9.263, 5.832, 5.712], [8.703, 1.085, 12.025], [1.968, 2.652, 12.874], [6.242, 3.511, 14.398], [7.552, 3.739, 12.025], [7.361, 6.369, 11.492], [1.061, 4.887, 7.679], [2.536, 8.344, 11.641], [0.24, 6.236, 8.072], [2.949, 3.075, 7.068], [9.174, 3.035, 7.809], [0.988, 7.881, 5.84], [8.188, 5.005, 11.176], [3.972, 3.475, 10.567], [4.939, 6.402, 5.181], [7.831, 2.153, 5.751], [10.298, 0.996, 11.644], [0.157, 6.288, 9.663], [4.55, 7.909, 7.262], [4.823, 2.316, 9.767], [6.599, 3.22, 7.809], [0.977, 0.293, 7.723], [2.572, 4.368, 7.942], [7.452, 2.142, 11.527], [0.084, 10.36, 8.978], [0.396, 6.104, 11.268], [7.491, 8.93, 10.363], [10.41, 6.859, 5.12], [2.508, 1.309, 13.632], [3.802, 6.824, 6.296], [7.804, 2.273, 9.956], [9.294, 2.764, 6.185], [8.065, 4.78, 9.584], [5.089, 1.95, 5.913], [6.546, 7.62, 10.838], [2.966, 4.17, 9.474], [7.906, 3.385, 8.786], [2.964, 2.764, 11.636], [3.947, 0.714, 7.814], [5.616, 8.206, 11.992], [9.305, 6.053, 7.336], [10.483, 1.091, 10.043], [6.349, 5.993, 7.291], [1.789, 5.59, 11.766], [5.378, 2.999, 15.604], [7.565, 9.588, 8.785], [6.233, 4.165, 5.354], [10.534, 7.594, 11.853], [6.339, 5.727, 5.685], [6.504, 0.295, 8.559], [4.945, 0.763, 9.13], [1.019, 8.796, 11.377], [2.498, 0.951, 5.67], [7.126, 8.416, 7.766], [6.422, 2.822, 6.222], [9.533, 4.225, 5.46], [9.678, 5.113, 11.763], [5.683, 7.125, 9.579], [4.743, 4.652, 11.385], [4.534, 10.2, 10.208], [5.906, 7.376, 7.996], [5.778, 7.606, 18.208], [10.83, 0.999, 16.476], [9.819, 1.383, 14.899], [9.39, 5.98, 22.3], [8.12, 6.019, 16.021], [2.387, 7.234, 20.716], [4.074, 8.655, 19.075], [2.39, -0.74, 20.911], [4.139, 8.646, 21.2], [5.889, 7.234, 20.718], [5.697, 7.907, 14.315], [0.643, 4.83, 22.724], [4.139, 2.023, 22.671], [9.39, 4.508, 20.914], [0.64, 7.27, 22.673], [5.888, 1.984, 20.715], [7.636, 2.022, 22.67], [7.639, 7.272, 22.676], [4.141, -0.417, 22.724], [1.676, 5.332, 17.464], [4.198, 3.308, 19.04], [3.87, 0.83, 18.222], [4.14, 3.395, 21.2], [0.64, 8.645, 21.202], [4.174, 9.352, 13.87], [6.657, 5.936, 17.391], [0.64, 2.022, 22.669], [7.639, -0.417, 22.729], [2.39, 1.985, 20.715], [7.597, 8.314, 18.999], [5.65, 8.361, 16.35], [4.14, 4.832, 22.727], [1.204, 0.719, 18.581], [9.389, 7.234, 20.718], [5.892, -0.741, 20.91], [2.521, -0.793, 18.16], [7.094, 0.416, 18.254], [5.888, 4.509, 20.911], [1.478, 2.695, 16.743], [7.639, 8.645, 21.204], [0.423, 2.31, 12.344], [2.391, 5.98, 22.298], [5.746, 1.791, 18.629], [9.508, 2.356, 17.423], [8.833, 1.25, 18.844], [9.389, -0.742, 20.915], [7.104, 9.225, 13.908], [5.89, 0.73, 22.298], [9.572, 4.592, 15.596], [9.389, 0.73, 22.3], [5.889, 5.98, 22.3], [7.638, 4.833, 22.724], [5.031, 1.385, 15.452], [9.402, 8.019, 18.209], [0.85, 8.387, 19.006], [0.64, -0.417, 22.725], [2.391, 0.732, 22.298], [7.008, 6.312, 14.426], [9.567, -0.345, 17.535], [2.456, 6.743, 18.583], [7.638, 3.396, 21.2], [0.738, 3.436, 19.167], [0.641, 3.396, 21.199], [2.073, -0.127, 16.219], [7.565, 2.807, 19.195], [8.763, 7.86, 16.325], [10.471, 4.277, 17.462], [2.392, 4.51, 20.908], [3.504, 0.314, 14.899], [4.136, 7.273, 22.67], [9.389, 1.984, 20.716], [2.389, 2.374, 18.53], [5.826, 4.933, 13.188], [10.135, 3.225, 14.219], [2.544, 7.956, 17.081], [6.176, 2.96, 17.061], [7.661, -0.103, 15.808], [7.137, 10.056, 12.211], [4.412, 6.379, 13.639], [2.613, 5.56, 15.108], [5.148, 4.611, 17.708], [1.571, 3.757, 13.955], [0.494, 10.138, 12.186], [4.32, 6.164, 18.466], [4.175, 4.006, 16.029], [4.057, 9.484, 11.846], [9.478, 5.966, 17.935], [3.513, 6.377, 11.85]]}, "run_times": ["melt and quench of 2 cells with the learned potential PET-MAD, 64 runs (160 atoms): 2,382 to 5,599 s each on 4 vCPUs (AMD EPYC, Intel Xeon).", "r²SCAN relaxation, 128 runs (160 atoms): 110 to 929 s each on 16 vCPUs (AMD EPYC, Intel Xeon).", "HSE06 single point, 4 runs (160 atoms): 426 to 671 s each on 16 vCPUs (AMD EPYC)."]}